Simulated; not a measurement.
{"formula": "LaS2", "space_group": "Pnma", "property": "surface energy and band edges", "of": {"face": "(1 0 0)", "termination": "S, with LaS at 0.20 Å beneath it as cut"}, "method": {"name": "r²SCAN on a slab, with HSE06 for the band edges that are marked so", "program": "dft", "known_error": "In our tests on ten faces, ionisation energies were on average 0.4 eV off in HSE06 and 0.8 in r²SCAN, and up to 1.1 and 1.7 too low (MgO), and seven faces' affinities 0.3 and 0.4 eV off on average, and up to 0.9 and 1.2; the surface energy is untested."}, "notes": ["The cut breaks 17.5 La–S (2.91 to 3.17 Å) and 2.9 S–S (2.10 Å) bonds per nm², for the two new faces together.", "The slab is bare and stoichiometric. A learned potential (PET-OMat) chose its cut and starting positions, from which r²SCAN relaxed it, with its middle held. A reconstruction may have been missed."], "structure": {"cell": {"a": 8.183, "b": 16.423, "c": 4.165}, "sites": [["La", "8d", 0.13, 0.1117, 0.216], ["S", "4c", 0.0995, 0.25, 0.6592], ["S", "4c", 0.3939, 0.25, 0.143], ["S", "8d", 0.1255, 0.5672, 0.2378]], "relaxed_in": "r²SCAN", "starting_structure": "a measured one from the Crystallography Open Database", "slab": {"atoms": 72, "thickness_A": 24.5, "surface_cell": {"a": 4.16, "b": 16.42, "gamma": 90.0}}}, "values": {"surface_energy_J_per_m2": 0.75, "ionisation_energy_eV": 5.31, "electron_affinity_eV": 4.39, "ionisation_energy_hse06_eV": 5.65, "electron_affinity_hse06_eV": 4.35, "gap_at_face_eV": 0.92, "tensile_surface_stress_averaged_over_directions_N_per_m": -0.2, "outer_atoms_move_out_from_slab_middle_A": {"S": {"least": -0.51, "greatest": 0.38}}}, "ground_state": {"method": "r²SCAN", "program": "dft", "energy_above_hull_meV_per_atom": 0, "magnetic_order": "none"}, "notes_on_the_results": {"notes": ["Relaxing forms new S–S bonds of 2.07 Å in place of severed ones.", "Another cut of this face gives 0.73 J/m².", "The remaining notes are on the crystal's structure and ground state.", "At its size, the gap in r²SCAN is typically 20 to 40% too narrow, by our tests, and can be under half the real one."]}, "run_times": {"this_property": ["The learned potential PET-OMat, first guess at the structure, which DFT may not use (24 atoms): 11 s on 4 vCPUs (AMD EPYC).", "The learned potential PET-OMat, screening and relaxations of candidate slabs, 3 runs (at most 128 atoms): from 37 s (1 face) to 3.7 min (16 faces) on 16 vCPUs (Intel Xeon), summing to 5.0 min.", "r²SCAN relaxation in a fixed cell, 10 runs (cell with vacuum): from 15 s (24 atoms, 18 k-points, 5 steps) to 2.4 min (144 atoms, 4 k-points, 6 steps) on 16 vCPUs (AMD EPYC), summing to 12 min.", "r²SCAN single point, 16 runs: from 10 s (48 atoms, 4 k-points, cell with vacuum) to 2.3 min (144 atoms, 6 k-points, cell with vacuum) on 16 vCPUs (AMD EPYC), summing to 10 min.", "r²SCAN single point, 2 runs (cell with vacuum): 14 s (24 atoms, 8 k-points) and 23 s (48 atoms, 4 k-points) on 4 vCPUs (AMD EPYC).", "r²SCAN single point with band energies, 5 runs (cell with vacuum): from 68 s (48 atoms, 28 k-points, bands at 26 k-points) to 5.0 min (144 atoms, 6 k-points, bands at 12 k-points) on 16 vCPUs (AMD EPYC), summing to 13 min.", "r²SCAN single point with band energies, 2 runs (24 atoms, bands at 1 k-point): 24 s (30 k-points) and 29 s (32 k-points) on 4 vCPUs (AMD EPYC).", "HSE06 single point with band energies (24 atoms, 30 k-points, bands at 1 k-point): 36 s on 32 vCPUs (AMD EPYC).", "HSE06 single point, 5 runs (cell with vacuum): from 37 s (24 atoms, 8 k-points) to 4.1 min (96 atoms, 2 k-points) on 16 vCPUs (AMD EPYC), summing to 11 min.", "Together these used 14 vCPU-hours.", "These runs were for 5 cuts of its faces together."]}}